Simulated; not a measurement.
{"formula": "BaPdPtSn2", "space_group": "I-4m2", "property": "plasma frequency and Fermi velocity", "method": {"name": "r²SCAN", "program": "The DFT code and BoltzTraP2 26.3.1", "known_error": "In our tests on 28 metals, its plasma frequencies missed the measured ones by 13% in the median and were mostly too high, most of all in the magnets Fe and FeSn, at 1.7 and 2.6 times the measured."}, "notes": ["BoltzTraP2 interpolated the bands from 153 irreducible k-points. The sums over the Fermi surface are at 300 K, without spin–orbit coupling. The plasma frequency is Drude's, unscreened. All electrons are taken to have one mean free path λ, which isn't calculated. Correlations that make electrons heavier are left out."], "caution": "The crystal's structure or ground state is in some doubt; see the notes after the results.", "values": {"plasma_frequency_eV": 4.58, "rms_fermi_velocity_1e5_m_per_s": 5.82, "resistivity_times_mean_free_path_1e-16_ohm_m2": 14.6, "lowest_plasma_frequency_eV": 4.12, "highest_plasma_frequency_eV": 4.8, "resistivity_times_mean_free_path_along_best_axis_1e-16_ohm_m2": 12.5, "resistivity_times_mean_free_path_along_worst_axis_1e-16_ohm_m2": 21.8}, "structure": {"cell": {"a": 4.789, "c": 11.073}, "sites": [["Ba", "2a", 0, 0, 0], ["Pd", "2c", 0, 0.5, 0.25], ["Pt", "2d", 0, 0.5, 0.75], ["Sn", "4e", 0, 0, 0.3569]], "relaxed_in": "r²SCAN", "starting_structure": "a calculated one from the Alexandria database"}, "ground_state": {"method": "r²SCAN", "program": "dft", "energy_above_hull_meV_per_atom": 68, "magnetic_order": "none"}, "notes_on_the_results": {"notes": ["The plasma frequency is 4.80 eV in the ab plane and 4.12 along c, with a root mean square of 4.58. On their own k-mesh, these sums have 0.60 states per eV and atom at the Fermi level.", "The resistivity times λ is 12.5 × 10⁻¹⁶ Ω m² in the ab plane and 21.8 along c, with a harmonic mean of 14.6.", "The remaining notes are on the crystal's structure and ground state.", "The crystal lies 68 meV per atom above another structure of this formula, one built by analogy with a form of BaPtAuSn₂, in space group P4/nmm."]}, "run_times": {"this_property": ["r²SCAN single point with band energies, 3 runs (5 atoms, 400 k-points): from 17 s (bands at 66 k-points) to 27 s (bands at 320 k-points) on 4 vCPUs (AMD EPYC), summing to 71 s.", "BoltzTraP2, band interpolation and Boltzmann transport, 2 runs (5 atoms, 4 bands): 6 s (66 irreducible k-points) and 8 s (153 irreducible k-points) on 4 vCPUs.", "Together these used 5.7 vCPU-minutes."]}}